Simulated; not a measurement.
{"formula": "KGaAsH", "space_group": "P3m1", "property": "relaxed structure and formation energy", "method": {"name": "r²SCAN", "program": "dft", "known_error": "On compounds other than oxides and halides in our tests, it missed measured formation enthalpies by 0.06 eV per atom and volumes by 1.6% on average. Its competing phases and elements may have used any of our builds. Put on one zero, their energies agreed within 0.13 meV per atom in nine of ten, but about one magnetic run in fifty ended in another state."}, "notes": ["A learned potential took the relaxation's first steps, and DFT finished it. No distortion of lower symmetry was looked for, except any that an order of spins or orbitals brings, so the crystal may be unstable against one.", "The hull is built from a list of measured and predicted phases of these elements, in the same method. Most of those were relaxed by a learned potential and then loosely by DFT, which in a few left the potential's cell as it was.", "The formation energy leaves out zero-point energy, which matters with so much hydrogen.", "The formation energy is relative to bcc K, α-Ga, black As (not its usual form) and H₂ molecules.", "Our list of phases has no other structure of this formula, so none was compared.", "The gap in r²SCAN is typically 20 to 30% too narrow, by our tests."], "structure": {"cell": {"a": 4.059, "c": 5.942}, "sites": [["K", "1a", 0, 0, 0], ["Ga", "1b", "1/3", "2/3", 0.4533], ["As", "1c", "2/3", "1/3", 0.5915], ["H", "1b", "1/3", "2/3", 0.1791]], "relaxed_in": "r²SCAN", "before_relaxation": {"source": "a calculated one from the Alexandria database", "space_group": "P3m1", "cell": {"a": 4.094, "c": 6.048}, "sites": [["K", "1a", 0, 0, 0], ["Ga", "1b", "1/3", "2/3", 0.4537], ["As", "1c", "2/3", "1/3", 0.594], ["H", "1b", "1/3", "2/3", 0.1803]]}}, "values": {"formation_energy_eV_per_atom": -0.505, "energy_above_hull_meV_per_atom": 0, "cohesive_energy_eV_per_atom": 2.73, "band_gap_eV": 1.51, "gap_is_direct": true, "least_direct_gap_eV": 1.51, "density_g_per_cm3": 3.62, "volume_Å3_per_atom": 21.2, "magnetic_order": "none", "dimensions_of_bonding": 3, "is_polar": true, "nearest_neighbours_Å": {"Ga–H": 1.63, "Ga–As": 2.48, "K–H": 2.57}, "neighbours": {"K": "3 H at 2.57 Å and 3 As at 3.37 Å [KH₃As₃ octahedron, angles 74 to 104°]", "Ga": "1 H at 1.63 Å and 3 As at 2.48 Å [GaHAs₃ tetrahedron]", "As": "3 Ga at 2.48 Å and 3 K at 3.37 Å", "H": "1 Ga at 1.63 Å and 3 K at 2.57 Å"}, "shortest_distances_of_other_pairs_Å": {"K–Ga": 3.57}, "lowest_mixture_of_other_formulas": [{"formula": "K3Ga3As4", "space_group": "Pnna", "share_of_atoms": 0.625, "formation_energy_eV_per_atom": -0.597, "structure_is_from": "the Materials Project"}, {"formula": "KGaH4", "space_group": "Pnma", "share_of_atoms": 0.375, "formation_energy_eV_per_atom": -0.255, "structure_is_from": "the Materials Project"}], "energy_above_that_mixture_meV_per_atom": -37}, "notes_on_the_results": {"notes": ["Through its 3 As and 1 H, Ga shares corners with 6 Ga (Ga–As–Ga 110°). That count leaves out K.", "The relaxed crystal is itself among the listed phases, one from Alexandria.", "No moments survive from a start with parallel spins.", "The band gap is direct, at A."]}, "run_times": {"relaxation_and_ground_state": ["The learned potential PET-MAD, first guess at the structure, which DFT may not use (4 atoms): 10 s on 4 vCPUs (AMD EPYC).", "r²SCAN single point, 2 runs (4 atoms): 6 s (144 k-points, spin-polarised) and 10 s (486 k-points) on 4 vCPUs (Intel Xeon).", "r²SCAN relaxation (4 atoms, 144 k-points, 7 steps): 11 s on 4 vCPUs (Intel Xeon).", "r²SCAN single point with band energies, 3 runs (4 atoms, 144 k-points): from 5 s (bands at 15 k-points) to 8 s (bands at 103 k-points) on 4 vCPUs (Intel Xeon), summing to 18 s.", "Together these used 3.7 vCPU-minutes."]}}